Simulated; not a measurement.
{"series": "Added H atoms in amorphous InGaZnO₄ (cooled at 270 K/ps)", "what_changes": "the site", "about": "These values are gathered from the members' own records, and the series may have further members that aren't given here. A pair of members is compared in the methods that have both. The methods disagree on it if two put it in opposite orders, each by more than any stated margin, and it's otherwise too close to tell if one is within that margin. Signs are counted likewise. A percentage is null where the mean size is within the margin. Agreement between methods doesn't show that they're right.", "quantities": [{"quantity": "the level (+1/−1) from the conduction edge, in eV", "methods_and_checks": ["Plane-wave PAW DFT, in periodic amorphous cells of about 72 metal atoms that a learned potential quenched and r²SCAN relaxed. r²SCAN found the structures, and the hybrids are single points there. DD-PBE0 has 1/ε∞ of exact exchange, and HISS is a double range-separated hybrid. \"HSE06, relaxed\" is no single point, but has each structure converged again in HSE06. At each charge DFT relaxed starting structures about the site, and for a full shell that stayed there a learned potential proposed more. The lowest form at the site was taken, which needn't be the lowest in the cell. Where hops were searched, it then settled, step by step, into any lower minimum that it reaches with its electrons kept, either over less than 0.2 eV or, if that minimum is no hop away, by a way no higher than its lowest hop. Values are for the settled form unless they say otherwise. H was searched throughout one sphere, of radius 3.5 Å about an O, so its forms lie at different places. At +1 it's a hydroxyl. At −1 it was searched as H⁻ on metal, and separately as a hydroxyl beside two electrons that metals trap within 4.2 Å of the H, and a level takes the lower of those in each method unless it says otherwise. That second search mostly began by drawing two metals together as the O between them made way. It had no learned potential, hops or settling, so how fast its form arises is unknown, and charge 0 wasn't started from it. A formation energy has the Fermi level at the conduction edge, counts O from ½O₂ and H from ½H₂ at rest, and has Kumagai and Oba's correction for a charge's images. A level (q/q′) is the Fermi level at which those charges tie. Levels are counted from the same method's conduction edge in the perfect cell, with its atoms at rest, so a negative one is in the gap and a positive one in the band. A site that has no such form, as one that traps nothing, has no value. From each method's conduction edge, 29 levels lay on average 0.57 eV higher in r²SCAN than in the RPA with G₀W₀'s edge, and 0.40 higher in HSE06 (19 and 14% of G₀W₀'s gap). DD-PBE0's and HISS's differed from the RPA's by 2 and 5% of it (root mean squares), though their gaps are 17% wider. In a larger sample r²SCAN's offset from the RPA was about 60% greater in Ga₂O₃ than in In-rich films, and HSE06's 35% (from seven and eight levels), so both probably understate a fall in levels with Ga. Shallow forms may ionise in a larger cell, and are commonest in films with little Ga. We found no measured thermodynamic level or formation energy of this defect in an amorphous film, so those and their trends with composition are unchecked. r²SCAN and HSE06 make H a shallow donor in crystalline ZnO, In₂O₃ and β-Ga₂O₃, as H or muonium is observed to be, while DD-PBE0 and HISS put its (+1/−1) level 0.3 eV under β-Ga₂O₃'s conduction edge. In dense amorphous InGaZnO₄ each method makes the lowest H⁺ stabler than the lowest H⁻ up to the conduction edge, in all eight cells, and in HSE06 no neutral atom was stable at any of 58 sites, as measured carriers and muons imply. A hydroxyl beside two trapped electrons, which was searched after that check, is stabler than the cell's lowest H⁺ at the edge in one of them in DD-PBE0 and HISS, and in none in r²SCAN or HSE06. With no bar set, H⁻'s filled level there (at the 50 or so sites where it stood out from the valence band) was on average 27% shallower in HSE06 than a measured state that grows with H but may be OH's, and 3 to 6% deeper in HISS and DD-PBE0. Five of hydrogen's harmonic wavenumbers in crystalline ZnO and In₂O₃ were 5.3% from measured ones in r²SCAN (root mean square, with the stretches' anharmonicity taken out), which just misses our bar of 5%. HSE06's gap of amorphous InGaZnO₄ is 21% under measured ones, and DD-PBE0's and HISS's are 8 to 9% over."], "members": [{"member": "cell 1, site 118", "note": "Its trapped form is shallow in r²SCAN.", "r²SCAN": 0.71, "HSE06": 0.49, "DD-PBE0": 0.1, "HISS": 0.22, "HSE06, relaxed": 0.46}, {"member": "cell 1, site 146", "r²SCAN": 0.72, "HSE06": 0.5, "DD-PBE0": 0.09, "HSE06, relaxed": 0.47}, {"member": "cell 1, site 158", "r²SCAN": 0.77, "HSE06": 0.61, "DD-PBE0": 0.21, "HISS": 0.38, "HSE06, relaxed": 0.59}, {"member": "cell 1, site 88", "r²SCAN": 0.6, "HSE06": 0.4, "DD-PBE0": 0.01, "HISS": 0.19, "HSE06, relaxed": 0.36}, {"member": "cell 2, site 107", "note": "Its trapped form is shallow in r²SCAN.", "r²SCAN": 0.76, "HSE06": 0.57, "DD-PBE0": 0.2, "HISS": 0.42, "HSE06, relaxed": 0.53}, {"member": "cell 2, site 133", "note": "Its trapped form is shallow in r²SCAN.", "r²SCAN": 0.94, "HSE06": 0.7, "DD-PBE0": 0.28, "HISS": 0.31, "HSE06, relaxed": 0.68}, {"member": "cell 2, site 146", "note": "Its trapped form is shallow in r²SCAN.", "r²SCAN": 0.52, "HSE06": 0.29, "DD-PBE0": -0.12, "HISS": 0.0, "HSE06, relaxed": 0.24}, {"member": "cell 2, site 153", "HSE06": 0.95, "HISS": 0.54}, {"member": "cell 3, site 101", "note": "Its trapped form is shallow in r²SCAN.", "r²SCAN": 0.69, "HSE06": 0.54, "DD-PBE0": 0.16, "HISS": 0.25, "HSE06, relaxed": 0.5}, {"member": "cell 3, site 121", "r²SCAN": 0.77, "DD-PBE0": 0.14, "HISS": 0.25}, {"member": "cell 3, site 167", "note": "Its trapped form is shallow in r²SCAN.", "r²SCAN": 0.61, "HSE06": 0.47, "DD-PBE0": 0.09, "HISS": 0.27, "HSE06, relaxed": 0.43}, {"member": "cell 3, site 91", "note": "Its trapped form is shallow in r²SCAN.", "r²SCAN": 1.08, "HSE06": 0.95, "HISS": 0.63}, {"member": "cell 4, site 121", "r²SCAN": 0.62, "HSE06": 0.4, "DD-PBE0": 0.0, "HSE06, relaxed": 0.37}, {"member": "cell 4, site 136", "note": "Its defect led to a lower form of the cell. Its trapped form is shallow in r²SCAN.", "HSE06": 0.31, "DD-PBE0": -0.08, "HISS": 0.04, "HSE06, relaxed": 0.27}, {"member": "cell 4, site 79", "note": "Its trapped form is shallow in r²SCAN.", "r²SCAN": 1.03, "DD-PBE0": 0.43, "HISS": 0.52}, {"member": "cell 4, site 84", "r²SCAN": 0.8, "HSE06": 0.59, "DD-PBE0": 0.19, "HISS": 0.25, "HSE06, relaxed": 0.57}, {"member": "cell 5, site 112", "note": "Its defect led to a lower form of the cell. Its trapped form is shallow in r²SCAN.", "r²SCAN": 1.0, "HSE06": 0.86, "DD-PBE0": 0.48, "HSE06, relaxed": 0.8}, {"member": "cell 5, site 114", "note": "Its defect led to a lower form of the cell.", "HSE06": 0.64, "DD-PBE0": 0.24, "HISS": 0.34, "HSE06, relaxed": 0.61}, {"member": "cell 5, site 122", "r²SCAN": 0.35, "HSE06": 0.07, "DD-PBE0": -0.36, "HISS": -0.35, "HSE06, relaxed": 0.03}, {"member": "cell 5, site 145", "r²SCAN": 0.49, "HSE06": 0.24, "DD-PBE0": -0.16, "HISS": -0.05, "HSE06, relaxed": 0.21}, {"member": "cell 6, site 100", "note": "Its trapped form is shallow in r²SCAN.", "r²SCAN": 0.96, "DD-PBE0": 0.4, "HISS": 0.54}, {"member": "cell 6, site 118", "r²SCAN": 0.74, "HSE06": 0.61, "DD-PBE0": 0.22, "HISS": 0.38, "HSE06, relaxed": 0.57}, {"member": "cell 6, site 136", "HISS": 0.24, "HSE06, relaxed": 0.54}, {"member": "cell 6, site 80", "r²SCAN": 1.05, "HSE06": 0.9, "DD-PBE0": 0.5, "HISS": 0.63, "HSE06, relaxed": 0.86}, {"member": "cell 7, site 137", "note": "Its trapped form is shallow in r²SCAN.", "r²SCAN": 1.02, "HSE06": 0.85, "DD-PBE0": 0.46, "HISS": 0.64, "HSE06, relaxed": 0.81}, {"member": "cell 7, site 145", "r²SCAN": 0.67, "HSE06": 0.5, "DD-PBE0": 0.1, "HISS": 0.15, "HSE06, relaxed": 0.47}, {"member": "cell 7, site 154", "note": "Its trapped form is shallow in r²SCAN.", "r²SCAN": 1.01, "HSE06": 0.85, "DD-PBE0": 0.47, "HSE06, relaxed": 0.83}, {"member": "cell 7, site 73", "r²SCAN": 1.01, "HSE06": 0.8, "DD-PBE0": 0.39, "HISS": 0.45, "HSE06, relaxed": 0.77}, {"member": "cell 8, site 107", "r²SCAN": 0.41, "HSE06": 0.16, "DD-PBE0": -0.25, "HISS": -0.22}, {"member": "cell 8, site 125", "r²SCAN": 0.54, "HSE06": 0.24, "DD-PBE0": -0.19, "HISS": -0.19, "HSE06, relaxed": 0.19}, {"member": "cell 8, site 156", "r²SCAN": 0.62, "HSE06": 0.41, "DD-PBE0": 0.0, "HSE06, relaxed": 0.37}, {"member": "cell 8, site 81", "r²SCAN": 0.8, "HSE06": 0.67, "DD-PBE0": 0.27, "HISS": 0.4, "HSE06, relaxed": 0.64}]}, {"quantity": "the level (+1/−1) from the conduction edge once each charge has made the most downhill of its lowest few hops, if any, in eV", "methods_and_checks": ["Plane-wave PAW DFT, in periodic amorphous cells of about 72 metal atoms that a learned potential quenched and r²SCAN relaxed. r²SCAN found the structures, and the hybrids are single points there. DD-PBE0 has 1/ε∞ of exact exchange, and HISS is a double range-separated hybrid. \"HSE06, relaxed\" is no single point, but has each structure converged again in HSE06. At each charge DFT relaxed starting structures about the site, and for a full shell that stayed there a learned potential proposed more. The lowest form at the site was taken, which needn't be the lowest in the cell. Where hops were searched, it then settled, step by step, into any lower minimum that it reaches with its electrons kept, either over less than 0.2 eV or, if that minimum is no hop away, by a way no higher than its lowest hop. Values are for the settled form unless they say otherwise. H was searched throughout one sphere, of radius 3.5 Å about an O, so its forms lie at different places. At +1 it's a hydroxyl. At −1 it was searched as H⁻ on metal, and separately as a hydroxyl beside two electrons that metals trap within 4.2 Å of the H, and a level takes the lower of those in each method unless it says otherwise. That second search mostly began by drawing two metals together as the O between them made way. It had no learned potential, hops or settling, so how fast its form arises is unknown, and charge 0 wasn't started from it. A formation energy has the Fermi level at the conduction edge, counts O from ½O₂ and H from ½H₂ at rest, and has Kumagai and Oba's correction for a charge's images. A level (q/q′) is the Fermi level at which those charges tie. Levels are counted from the same method's conduction edge in the perfect cell, with its atoms at rest, so a negative one is in the gap and a positive one in the band. A site that has no such form, as one that traps nothing, has no value. From each method's conduction edge, 29 levels lay on average 0.57 eV higher in r²SCAN than in the RPA with G₀W₀'s edge, and 0.40 higher in HSE06 (19 and 14% of G₀W₀'s gap). DD-PBE0's and HISS's differed from the RPA's by 2 and 5% of it (root mean squares), though their gaps are 17% wider. In a larger sample r²SCAN's offset from the RPA was about 60% greater in Ga₂O₃ than in In-rich films, and HSE06's 35% (from seven and eight levels), so both probably understate a fall in levels with Ga. Shallow forms may ionise in a larger cell, and are commonest in films with little Ga. We found no measured thermodynamic level or formation energy of this defect in an amorphous film, so those and their trends with composition are unchecked. r²SCAN and HSE06 make H a shallow donor in crystalline ZnO, In₂O₃ and β-Ga₂O₃, as H or muonium is observed to be, while DD-PBE0 and HISS put its (+1/−1) level 0.3 eV under β-Ga₂O₃'s conduction edge. In dense amorphous InGaZnO₄ each method makes the lowest H⁺ stabler than the lowest H⁻ up to the conduction edge, in all eight cells, and in HSE06 no neutral atom was stable at any of 58 sites, as measured carriers and muons imply. A hydroxyl beside two trapped electrons, which was searched after that check, is stabler than the cell's lowest H⁺ at the edge in one of them in DD-PBE0 and HISS, and in none in r²SCAN or HSE06. With no bar set, H⁻'s filled level there (at the 50 or so sites where it stood out from the valence band) was on average 27% shallower in HSE06 than a measured state that grows with H but may be OH's, and 3 to 6% deeper in HISS and DD-PBE0. Five of hydrogen's harmonic wavenumbers in crystalline ZnO and In₂O₃ were 5.3% from measured ones in r²SCAN (root mean square, with the stretches' anharmonicity taken out), which just misses our bar of 5%. HSE06's gap of amorphous InGaZnO₄ is 21% under measured ones, and DD-PBE0's and HISS's are 8 to 9% over."], "members": [{"member": "cell 1, site 118", "note": "Its trapped form is shallow in r²SCAN.", "r²SCAN": 0.71, "HSE06": 0.49, "DD-PBE0": 0.1, "HISS": 0.2, "HSE06, relaxed": 0.46}, {"member": "cell 1, site 146", "r²SCAN": 0.72, "HSE06": 0.5, "DD-PBE0": 0.09, "HSE06, relaxed": 0.47}, {"member": "cell 1, site 158", "r²SCAN": 0.7, "HSE06": 0.56, "DD-PBE0": 0.14, "HSE06, relaxed": 0.53}, {"member": "cell 1, site 88", "r²SCAN": 0.6, "HSE06": 0.4, "DD-PBE0": 0.01, "HISS": 0.19, "HSE06, relaxed": 0.36}, {"member": "cell 2, site 107", "note": "Its trapped form is shallow in r²SCAN.", "r²SCAN": 0.76, "HSE06": 0.57, "DD-PBE0": 0.2, "HISS": 0.42, "HSE06, relaxed": 0.53}, {"member": "cell 2, site 133", "note": "Its trapped form is shallow in r²SCAN.", "r²SCAN": 0.94, "HSE06": 0.7, "DD-PBE0": 0.28, "HISS": 0.31, "HSE06, relaxed": 0.68}, {"member": "cell 2, site 146", "note": "Its trapped form is shallow in r²SCAN.", "r²SCAN": 0.52, "HSE06": 0.29, "DD-PBE0": -0.12, "HISS": 0.0, "HSE06, relaxed": 0.24}, {"member": "cell 2, site 153", "HSE06": 0.95, "HISS": 0.54}, {"member": "cell 3, site 101", "note": "Its trapped form is shallow in r²SCAN.", "r²SCAN": 0.69, "HSE06": 0.54, "DD-PBE0": 0.16, "HISS": 0.25, "HSE06, relaxed": 0.5}, {"member": "cell 3, site 121", "r²SCAN": 0.77, "DD-PBE0": 0.14, "HISS": 0.25}, {"member": "cell 3, site 167", "note": "Its trapped form is shallow in r²SCAN.", "r²SCAN": 0.96, "HSE06": 0.84, "DD-PBE0": 0.47, "HISS": 0.7, "HSE06, relaxed": 0.8}, {"member": "cell 3, site 91", "note": "Its trapped form is shallow in r²SCAN.", "r²SCAN": 1.08, "HSE06": 0.95, "HISS": 0.63}, {"member": "cell 4, site 121", "r²SCAN": 0.62, "HSE06": 0.4, "DD-PBE0": 0.0, "HSE06, relaxed": 0.37}, {"member": "cell 4, site 136", "note": "Its defect led to a lower form of the cell. Its trapped form is shallow in r²SCAN.", "HSE06": 0.31, "DD-PBE0": -0.08, "HISS": 0.04, "HSE06, relaxed": 0.27}, {"member": "cell 4, site 79", "note": "Its trapped form is shallow in r²SCAN.", "r²SCAN": 1.03, "DD-PBE0": 0.43, "HISS": 0.52}, {"member": "cell 4, site 84", "r²SCAN": 0.8, "HSE06": 0.59, "DD-PBE0": 0.19, "HISS": 0.25, "HSE06, relaxed": 0.57}, {"member": "cell 5, site 112", "note": "Its defect led to a lower form of the cell. Its trapped form is shallow in r²SCAN.", "r²SCAN": 0.91, "HSE06": 0.72, "DD-PBE0": 0.32, "HISS": 0.41, "HSE06, relaxed": 0.68}, {"member": "cell 5, site 114", "note": "Its defect led to a lower form of the cell.", "HSE06": 0.64, "DD-PBE0": 0.24, "HISS": 0.34, "HSE06, relaxed": 0.61}, {"member": "cell 5, site 122", "r²SCAN": 0.35, "HSE06": 0.07, "DD-PBE0": -0.36, "HISS": -0.35, "HSE06, relaxed": 0.03}, {"member": "cell 5, site 145", "HSE06": 0.35, "DD-PBE0": -0.05, "HISS": 0.02, "HSE06, relaxed": 0.31}, {"member": "cell 6, site 100", "note": "Its trapped form is shallow in r²SCAN.", "r²SCAN": 0.96, "DD-PBE0": 0.4, "HISS": 0.54}, {"member": "cell 6, site 118", "r²SCAN": 0.74, "HSE06": 0.61, "DD-PBE0": 0.22, "HISS": 0.38, "HSE06, relaxed": 0.57}, {"member": "cell 6, site 136", "HISS": 0.24, "HSE06, relaxed": 0.54}, {"member": "cell 6, site 80", "r²SCAN": 1.05, "HSE06": 0.9, "DD-PBE0": 0.5, "HISS": 0.63, "HSE06, relaxed": 0.86}, {"member": "cell 7, site 137", "note": "Its trapped form is shallow in r²SCAN.", "r²SCAN": 0.8, "HSE06": 0.62, "DD-PBE0": 0.21, "HISS": 0.28, "HSE06, relaxed": 0.59}, {"member": "cell 7, site 145", "r²SCAN": 0.67, "HSE06": 0.5, "DD-PBE0": 0.1, "HISS": 0.15, "HSE06, relaxed": 0.47}, {"member": "cell 7, site 154", "note": "Its trapped form is shallow in r²SCAN.", "r²SCAN": 1.01, "HSE06": 0.85, "DD-PBE0": 0.47, "HSE06, relaxed": 0.83}, {"member": "cell 7, site 73", "r²SCAN": 1.01, "DD-PBE0": 0.35, "HISS": 0.34, "HSE06, relaxed": 0.77}, {"member": "cell 8, site 107", "r²SCAN": 0.41, "HSE06": 0.16, "DD-PBE0": -0.25, "HISS": -0.22}, {"member": "cell 8, site 125", "r²SCAN": 0.54, "HSE06": 0.24, "DD-PBE0": -0.19, "HISS": -0.19, "HSE06, relaxed": 0.19}, {"member": "cell 8, site 156", "r²SCAN": 0.62, "HSE06": 0.41, "DD-PBE0": 0.0, "HSE06, relaxed": 0.37}, {"member": "cell 8, site 81", "r²SCAN": 0.59, "HSE06": 0.48, "HISS": 0.33}]}, {"quantity": "the formation energy at charge +1, in eV", "methods_and_checks": ["Plane-wave PAW DFT, in periodic amorphous cells of about 72 metal atoms that a learned potential quenched and r²SCAN relaxed. r²SCAN found the structures, and the hybrids are single points there. DD-PBE0 has 1/ε∞ of exact exchange, and HISS is a double range-separated hybrid. \"HSE06, relaxed\" is no single point, but has each structure converged again in HSE06. At each charge DFT relaxed starting structures about the site, and for a full shell that stayed there a learned potential proposed more. The lowest form at the site was taken, which needn't be the lowest in the cell. Where hops were searched, it then settled, step by step, into any lower minimum that it reaches with its electrons kept, either over less than 0.2 eV or, if that minimum is no hop away, by a way no higher than its lowest hop. Values are for the settled form unless they say otherwise. H was searched throughout one sphere, of radius 3.5 Å about an O, so its forms lie at different places. At +1 it's a hydroxyl. At −1 it was searched as H⁻ on metal, and separately as a hydroxyl beside two electrons that metals trap within 4.2 Å of the H, and a level takes the lower of those in each method unless it says otherwise. That second search mostly began by drawing two metals together as the O between them made way. It had no learned potential, hops or settling, so how fast its form arises is unknown, and charge 0 wasn't started from it. A formation energy has the Fermi level at the conduction edge, counts O from ½O₂ and H from ½H₂ at rest, and has Kumagai and Oba's correction for a charge's images. A level (q/q′) is the Fermi level at which those charges tie. Levels are counted from the same method's conduction edge in the perfect cell, with its atoms at rest, so a negative one is in the gap and a positive one in the band. A site that has no such form, as one that traps nothing, has no value. From each method's conduction edge, 29 levels lay on average 0.57 eV higher in r²SCAN than in the RPA with G₀W₀'s edge, and 0.40 higher in HSE06 (19 and 14% of G₀W₀'s gap). DD-PBE0's and HISS's differed from the RPA's by 2 and 5% of it (root mean squares), though their gaps are 17% wider. In a larger sample r²SCAN's offset from the RPA was about 60% greater in Ga₂O₃ than in In-rich films, and HSE06's 35% (from seven and eight levels), so both probably understate a fall in levels with Ga. Shallow forms may ionise in a larger cell, and are commonest in films with little Ga. We found no measured thermodynamic level or formation energy of this defect in an amorphous film, so those and their trends with composition are unchecked. r²SCAN and HSE06 make H a shallow donor in crystalline ZnO, In₂O₃ and β-Ga₂O₃, as H or muonium is observed to be, while DD-PBE0 and HISS put its (+1/−1) level 0.3 eV under β-Ga₂O₃'s conduction edge. In dense amorphous InGaZnO₄ each method makes the lowest H⁺ stabler than the lowest H⁻ up to the conduction edge, in all eight cells, and in HSE06 no neutral atom was stable at any of 58 sites, as measured carriers and muons imply. A hydroxyl beside two trapped electrons, which was searched after that check, is stabler than the cell's lowest H⁺ at the edge in one of them in DD-PBE0 and HISS, and in none in r²SCAN or HSE06. With no bar set, H⁻'s filled level there (at the 50 or so sites where it stood out from the valence band) was on average 27% shallower in HSE06 than a measured state that grows with H but may be OH's, and 3 to 6% deeper in HISS and DD-PBE0. Five of hydrogen's harmonic wavenumbers in crystalline ZnO and In₂O₃ were 5.3% from measured ones in r²SCAN (root mean square, with the stretches' anharmonicity taken out), which just misses our bar of 5%. HSE06's gap of amorphous InGaZnO₄ is 21% under measured ones, and DD-PBE0's and HISS's are 8 to 9% over."], "members": [{"member": "cell 1, site 118", "note": "Its own metals are InGaZn.", "r²SCAN": -0.76, "HSE06": -0.54, "DD-PBE0": -0.14, "HISS": -0.22, "HSE06, relaxed": -0.52}, {"member": "cell 1, site 146", "note": "Its own metals are GaZn2.", "r²SCAN": -0.87, "HSE06": -0.53, "HISS": -0.12, "HSE06, relaxed": -0.49}, {"member": "cell 1, site 158", "note": "Its own metals are In2Zn.", "r²SCAN": -0.68, "HSE06": -0.48, "DD-PBE0": -0.08, "HSE06, relaxed": -0.46}, {"member": "cell 1, site 88", "note": "Its own metals are InGa.", "r²SCAN": -0.57, "HSE06": -0.41, "DD-PBE0": -0.01, "HSE06, relaxed": -0.38}, {"member": "cell 2, site 107", "note": "Its own metals are GaZn2.", "r²SCAN": -1.13, "HSE06": -0.98, "DD-PBE0": -0.59, "HISS": -0.7, "HSE06, relaxed": -0.94}, {"member": "cell 2, site 133", "note": "Its own metals are InZn2.", "r²SCAN": -1.37, "HSE06": -1.15, "DD-PBE0": -0.71, "HISS": -0.61, "HSE06, relaxed": -1.15}, {"member": "cell 2, site 146", "note": "Its own metals are In2Zn.", "r²SCAN": -1.0, "HSE06": -0.79, "DD-PBE0": -0.36, "HISS": -0.36, "HSE06, relaxed": -0.75}, {"member": "cell 2, site 153", "note": "Its own metals are InZn2.", "r²SCAN": -1.38, "HSE06": -1.16, "DD-PBE0": -0.72, "HISS": -0.63, "HSE06, relaxed": -1.15}, {"member": "cell 3, site 101", "note": "Its own metals are InZn2.", "r²SCAN": -0.94, "HSE06": -0.75, "DD-PBE0": -0.34, "HISS": -0.37, "HSE06, relaxed": -0.71}, {"member": "cell 3, site 121", "note": "Its own metals are InGa.", "HSE06": -0.95, "DD-PBE0": -0.54, "HISS": -0.6}, {"member": "cell 3, site 167", "note": "Its own metals are InGaZn.", "r²SCAN": -0.84, "HSE06": -0.67, "DD-PBE0": -0.25, "HISS": -0.29, "HSE06, relaxed": -0.64}, {"member": "cell 3, site 91", "note": "Its own metals are InGa.", "r²SCAN": -1.54, "HSE06": -1.41, "DD-PBE0": -1.01, "HSE06, relaxed": -1.39}, {"member": "cell 4, site 121", "note": "Its own metals are In3.", "r²SCAN": -1.07, "HSE06": -0.86, "DD-PBE0": -0.44, "HISS": -0.45, "HSE06, relaxed": -0.84}, {"member": "cell 4, site 136", "note": "Its own metals are InGa. Its defect led to a lower form of the cell.", "r²SCAN": -0.98, "HSE06": -0.85, "DD-PBE0": -0.45, "HISS": -0.52}, {"member": "cell 4, site 79", "note": "Its own metals are GaZn.", "r²SCAN": -0.96, "HSE06": -0.84, "DD-PBE0": -0.47, "HISS": -0.62, "HSE06, relaxed": -0.81}, {"member": "cell 4, site 84", "note": "Its own metals are InGa.", "HSE06": -0.64, "DD-PBE0": -0.22, "HISS": -0.28, "HSE06, relaxed": -0.63}, {"member": "cell 5, site 112", "note": "Its own metals are InGa. Its defect led to a lower form of the cell.", "r²SCAN": -0.76, "DD-PBE0": -0.19, "HISS": -0.29}, {"member": "cell 5, site 114", "note": "Its own metals are InGa2. Its defect led to a lower form of the cell.", "r²SCAN": -1.04, "HSE06": -0.89, "HISS": -0.66, "HSE06, relaxed": -0.87}, {"member": "cell 5, site 122", "note": "Its own metals are In2Zn.", "r²SCAN": -1.11, "HSE06": -0.79, "DD-PBE0": -0.38, "HISS": -0.43, "HSE06, relaxed": -0.74}, {"member": "cell 5, site 145", "note": "Its own metals are InZn2.", "r²SCAN": -0.76, "HSE06": -0.5, "HISS": -0.2, "HSE06, relaxed": -0.47}, {"member": "cell 6, site 100", "note": "Its own metals are In2Zn2.", "r²SCAN": -1.07, "HSE06": -0.96, "DD-PBE0": -0.6, "HISS": -0.77}, {"member": "cell 6, site 118", "note": "Its own metals are InZn2.", "r²SCAN": -1.23, "HSE06": -1.13, "DD-PBE0": -0.77, "HISS": -0.97, "HSE06, relaxed": -1.11}, {"member": "cell 6, site 136", "note": "Its own metals are InGaZn.", "r²SCAN": -0.8, "HSE06": -0.71, "DD-PBE0": -0.33, "HISS": -0.49, "HSE06, relaxed": -0.7}, {"member": "cell 6, site 80", "note": "Its own metals are In2Zn.", "r²SCAN": -1.15, "HSE06": -0.98, "DD-PBE0": -0.59, "HISS": -0.72, "HSE06, relaxed": -0.93}, {"member": "cell 7, site 137", "note": "Its own metals are InZn2.", "HSE06": -0.56, "DD-PBE0": -0.15, "HISS": -0.22, "HSE06, relaxed": -0.53}, {"member": "cell 7, site 145", "note": "Its own metals are In2Zn.", "r²SCAN": -0.52, "HSE06": -0.32, "DD-PBE0": 0.08, "HISS": 0.04, "HSE06, relaxed": -0.29}, {"member": "cell 7, site 154", "note": "Its own metals are In2Zn.", "r²SCAN": -1.23, "HSE06": -1.09, "DD-PBE0": -0.72, "HISS": -0.9, "HSE06, relaxed": -1.07}, {"member": "cell 7, site 73", "note": "Its own metals are In2.", "HSE06": -0.73, "DD-PBE0": -0.34, "HISS": -0.43, "HSE06, relaxed": -0.71}, {"member": "cell 8, site 107", "note": "Its own metals are Ga2.", "r²SCAN": -0.74, "HSE06": -0.53, "DD-PBE0": -0.12, "HISS": -0.14, "HSE06, relaxed": -0.49}, {"member": "cell 8, site 125", "note": "Its own metals are InGaZn.", "HSE06": -0.64, "DD-PBE0": -0.23, "HISS": -0.28, "HSE06, relaxed": -0.6}, {"member": "cell 8, site 156", "note": "Its own metals are Ga2Zn.", "r²SCAN": -0.79, "HSE06": -0.63, "DD-PBE0": -0.23, "HISS": -0.35}, {"member": "cell 8, site 81", "note": "Its own metals are InGaZn.", "r²SCAN": -0.67, "HSE06": -0.49, "DD-PBE0": -0.09, "HISS": -0.19, "HSE06, relaxed": -0.45}]}, {"quantity": "the formation energy at charge −1, in eV", "methods_and_checks": ["Plane-wave PAW DFT, in periodic amorphous cells of about 72 metal atoms that a learned potential quenched and r²SCAN relaxed. r²SCAN found the structures, and the hybrids are single points there. DD-PBE0 has 1/ε∞ of exact exchange, and HISS is a double range-separated hybrid. \"HSE06, relaxed\" is no single point, but has each structure converged again in HSE06. At each charge DFT relaxed starting structures about the site, and for a full shell that stayed there a learned potential proposed more. The lowest form at the site was taken, which needn't be the lowest in the cell. Where hops were searched, it then settled, step by step, into any lower minimum that it reaches with its electrons kept, either over less than 0.2 eV or, if that minimum is no hop away, by a way no higher than its lowest hop. Values are for the settled form unless they say otherwise. H was searched throughout one sphere, of radius 3.5 Å about an O, so its forms lie at different places. At +1 it's a hydroxyl. At −1 it was searched as H⁻ on metal, and separately as a hydroxyl beside two electrons that metals trap within 4.2 Å of the H, and a level takes the lower of those in each method unless it says otherwise. That second search mostly began by drawing two metals together as the O between them made way. It had no learned potential, hops or settling, so how fast its form arises is unknown, and charge 0 wasn't started from it. A formation energy has the Fermi level at the conduction edge, counts O from ½O₂ and H from ½H₂ at rest, and has Kumagai and Oba's correction for a charge's images. A level (q/q′) is the Fermi level at which those charges tie. Levels are counted from the same method's conduction edge in the perfect cell, with its atoms at rest, so a negative one is in the gap and a positive one in the band. A site that has no such form, as one that traps nothing, has no value. From each method's conduction edge, 29 levels lay on average 0.57 eV higher in r²SCAN than in the RPA with G₀W₀'s edge, and 0.40 higher in HSE06 (19 and 14% of G₀W₀'s gap). DD-PBE0's and HISS's differed from the RPA's by 2 and 5% of it (root mean squares), though their gaps are 17% wider. In a larger sample r²SCAN's offset from the RPA was about 60% greater in Ga₂O₃ than in In-rich films, and HSE06's 35% (from seven and eight levels), so both probably understate a fall in levels with Ga. Shallow forms may ionise in a larger cell, and are commonest in films with little Ga. We found no measured thermodynamic level or formation energy of this defect in an amorphous film, so those and their trends with composition are unchecked. r²SCAN and HSE06 make H a shallow donor in crystalline ZnO, In₂O₃ and β-Ga₂O₃, as H or muonium is observed to be, while DD-PBE0 and HISS put its (+1/−1) level 0.3 eV under β-Ga₂O₃'s conduction edge. In dense amorphous InGaZnO₄ each method makes the lowest H⁺ stabler than the lowest H⁻ up to the conduction edge, in all eight cells, and in HSE06 no neutral atom was stable at any of 58 sites, as measured carriers and muons imply. A hydroxyl beside two trapped electrons, which was searched after that check, is stabler than the cell's lowest H⁺ at the edge in one of them in DD-PBE0 and HISS, and in none in r²SCAN or HSE06. With no bar set, H⁻'s filled level there (at the 50 or so sites where it stood out from the valence band) was on average 27% shallower in HSE06 than a measured state that grows with H but may be OH's, and 3 to 6% deeper in HISS and DD-PBE0. Five of hydrogen's harmonic wavenumbers in crystalline ZnO and In₂O₃ were 5.3% from measured ones in r²SCAN (root mean square, with the stretches' anharmonicity taken out), which just misses our bar of 5%. HSE06's gap of amorphous InGaZnO₄ is 21% under measured ones, and DD-PBE0's and HISS's are 8 to 9% over."], "members": [{"member": "cell 1, site 118", "note": "Its trapped form is shallow in r²SCAN.", "r²SCAN": 0.66, "HSE06": 0.44, "DD-PBE0": 0.06, "HISS": 0.23, "HSE06, relaxed": 0.4}, {"member": "cell 1, site 146", "r²SCAN": 0.57, "HSE06": 0.48, "DD-PBE0": 0.08, "HISS": 0.24, "HSE06, relaxed": 0.45}, {"member": "cell 1, site 158", "r²SCAN": 0.86, "HSE06": 0.74, "DD-PBE0": 0.35, "HISS": 0.59, "HSE06, relaxed": 0.71}, {"member": "cell 1, site 88", "r²SCAN": 0.63, "HSE06": 0.39, "DD-PBE0": 0.02, "HISS": 0.24, "HSE06, relaxed": 0.34}, {"member": "cell 2, site 107", "note": "Its trapped form is shallow in r²SCAN.", "r²SCAN": 0.4, "HSE06": 0.16, "DD-PBE0": -0.2, "HISS": 0.14, "HSE06, relaxed": 0.12}, {"member": "cell 2, site 133", "note": "Its trapped form is shallow in r²SCAN.", "r²SCAN": 0.5, "HSE06": 0.25, "DD-PBE0": -0.15, "HISS": 0.02, "HSE06, relaxed": 0.22}, {"member": "cell 2, site 146", "note": "Its trapped form is shallow in r²SCAN.", "r²SCAN": 0.03, "HSE06": -0.22, "DD-PBE0": -0.6, "HISS": -0.35, "HSE06, relaxed": -0.27}, {"member": "cell 2, site 153", "r²SCAN": 0.91, "HSE06": 0.75, "DD-PBE0": 0.37, "HISS": 0.45, "HSE06, relaxed": 0.7}, {"member": "cell 3, site 101", "note": "Its trapped form is shallow in r²SCAN.", "r²SCAN": 0.43, "HSE06": 0.34, "DD-PBE0": -0.01, "HISS": 0.14, "HSE06, relaxed": 0.29}, {"member": "cell 3, site 121", "r²SCAN": 0.4, "HSE06": 0.15, "DD-PBE0": -0.26, "HISS": -0.1}, {"member": "cell 3, site 167", "note": "Its trapped form is shallow in r²SCAN.", "r²SCAN": 0.37, "HSE06": 0.27, "DD-PBE0": -0.08, "HISS": 0.25, "HSE06, relaxed": 0.22}, {"member": "cell 3, site 91", "note": "Its trapped form is shallow in r²SCAN.", "r²SCAN": 0.62, "HSE06": 0.49, "DD-PBE0": 0.15, "HISS": 0.12}, {"member": "cell 4, site 121", "HSE06": -0.07, "DD-PBE0": -0.44, "HISS": -0.23}, {"member": "cell 4, site 136", "note": "Its defect led to a lower form of the cell. Its trapped form is shallow in r²SCAN.", "r²SCAN": 0.03, "HSE06": -0.23, "DD-PBE0": -0.62, "HISS": -0.45, "HSE06, relaxed": -0.28}, {"member": "cell 4, site 79", "note": "Its trapped form is shallow in r²SCAN.", "r²SCAN": 1.1, "HSE06": 0.8, "DD-PBE0": 0.4, "HISS": 0.41, "HSE06, relaxed": 0.75}, {"member": "cell 4, site 84", "HSE06": 0.54, "DD-PBE0": 0.16, "HISS": 0.22}, {"member": "cell 5, site 112", "note": "Its defect led to a lower form of the cell. Its trapped form is shallow in r²SCAN.", "HSE06, relaxed": 1.04}, {"member": "cell 5, site 114", "note": "Its defect led to a lower form of the cell.", "r²SCAN": 0.52, "HSE06": 0.39, "DD-PBE0": -0.02, "HISS": 0.02, "HSE06, relaxed": 0.35}, {"member": "cell 5, site 122", "r²SCAN": -0.41, "HSE06": -0.66, "DD-PBE0": -1.1, "HSE06, relaxed": -0.69}, {"member": "cell 5, site 145", "r²SCAN": 0.22, "HSE06": -0.03, "DD-PBE0": -0.43, "HISS": -0.3, "HSE06, relaxed": -0.05}, {"member": "cell 6, site 100", "note": "Its trapped form is shallow in r²SCAN.", "r²SCAN": 0.86, "HSE06": 0.61, "DD-PBE0": 0.2, "HISS": 0.32}, {"member": "cell 6, site 118", "r²SCAN": 0.25, "HSE06": 0.08, "DD-PBE0": -0.33, "HISS": -0.21, "HSE06, relaxed": 0.03}, {"member": "cell 6, site 136", "r²SCAN": 0.75, "HSE06": 0.44, "DD-PBE0": 0.0, "HISS": -0.01, "HSE06, relaxed": 0.39}, {"member": "cell 6, site 80", "r²SCAN": 0.95, "DD-PBE0": 0.41, "HISS": 0.54}, {"member": "cell 7, site 137", "note": "Its trapped form is shallow in r²SCAN.", "r²SCAN": 1.27, "HSE06": 1.13, "DD-PBE0": 0.77, "HSE06, relaxed": 1.1}, {"member": "cell 7, site 145", "HSE06": 0.69, "DD-PBE0": 0.27, "HISS": 0.34, "HSE06, relaxed": 0.66}, {"member": "cell 7, site 154", "note": "Its trapped form is shallow in r²SCAN.", "r²SCAN": 0.8, "HSE06": 0.62, "DD-PBE0": 0.23, "HISS": 0.27, "HSE06, relaxed": 0.59}, {"member": "cell 7, site 73", "r²SCAN": 1.1, "HSE06": 0.87, "DD-PBE0": 0.44, "HISS": 0.48, "HSE06, relaxed": 0.84}, {"member": "cell 8, site 107", "r²SCAN": 0.08, "HSE06": -0.21, "DD-PBE0": -0.63, "HISS": -0.59, "HSE06, relaxed": -0.27}, {"member": "cell 8, site 125", "r²SCAN": 0.25, "HSE06": -0.15, "DD-PBE0": -0.6, "HISS": -0.66, "HSE06, relaxed": -0.23}, {"member": "cell 8, site 156", "r²SCAN": 0.44, "HSE06": 0.19, "DD-PBE0": -0.23, "HISS": -0.14, "HSE06, relaxed": 0.16}, {"member": "cell 8, site 81", "r²SCAN": 0.93, "HSE06": 0.85, "DD-PBE0": 0.45, "HISS": 0.6, "HSE06, relaxed": 0.83}]}, {"quantity": "the level (+1/−1) from the conduction edge with H⁻ alone at −1, in eV"}, {"quantity": "the formation energy at charge −1 with H⁻ alone, in eV"}, {"quantity": "the energy at charge −1 of the hydroxyl beside trapped electrons, over H⁻'s, in eV"}, {"quantity": "the barrier of the lowest hop found at charge +1 (the proton moves to another O), in eV"}, {"quantity": "the barrier of the lowest hop found at charge −1 (H moves among the metals), in eV"}, {"quantity": "the barrier of the lowest hop found at charge −1 (from H on metal to a hydroxyl), in eV"}]}